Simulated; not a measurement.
{"formula": "CuSe2", "space_group": "C2/m", "property": "relaxed structure and formation energy", "method": {"name": "r²SCAN", "program": "dft", "known_error": "On layered and molecular crystals in our tests, it missed measured formation enthalpies by 0.09 eV per atom on average, and without dispersion forces made volumes 4% too large. Its competing phases and elements may have used any of our builds. Put on one zero, their energies agreed within 0.13 meV per atom in nine of ten, but about one magnetic run in fifty ended in another state."}, "notes": ["A learned potential took the relaxation's first steps, and DFT finished it. No distortion of lower symmetry was looked for, except any that an order of spins or orbitals brings, so the crystal may be unstable against one.", "The hull is built from a list of measured and predicted phases of these elements, in the same method. Most of those were relaxed by a learned potential and then loosely by DFT, which in a few left the potential's cell as it was.", "In our tests the cohesive energies of 22 transition metals missed by 0.4 eV per atom on average, and a compound carries its elements' errors in proportion.", "The states at the Fermi level are averaged over about 0.1 eV.", "A label such as Cu1 counts that element's sites, in the structure's order.", "The formation energy is relative to fcc Cu and trigonal Se."], "structure": {"cell": {"a": 20.544, "b": 3.677, "c": 4.907, "beta": 94.4}, "sites": [["Cu", "2a", 0, 0, 0], ["Cu", "4i", 0.3482, 0, 0.4651], ["Se", "4i", 0.1291, 0, 0.8497], ["Se", "4i", 0.1949, 0, 0.263], ["Se", "4i", 0.4666, 0, 0.6837]], "relaxed_in": "r²SCAN", "before_relaxation": {"source": "a calculated one from the Alexandria database", "space_group": "C2/m", "cell": {"a": 19.461, "b": 3.775, "c": 5.047, "beta": 96.88}, "sites": [["Cu", "2a", 0, 0, 0], ["Cu", "4i", 0.341, 0, 0.426], ["Se", "4i", 0.1291, 0, 0.8728], ["Se", "4i", 0.2001, 0, 0.2904], ["Se", "4i", 0.4642, 0, 0.675]]}}, "values": {"formation_energy_eV_per_atom": -0.117, "energy_above_hull_meV_per_atom": 19, "cohesive_energy_eV_per_atom": 3.1, "band_gap_eV": 0.0, "states_at_fermi_level_per_eV_per_atom": 0.49, "unenhanced_sommerfeld_coefficient_mJ_per_K2_per_mol_of_atoms": 1.16, "density_g_per_cm3": 5.97, "volume_Å3_per_atom": 20.53, "magnetic_order": "none", "dimensions_of_bonding": 2, "is_polar": false, "nearest_neighbours_Å": {"Se–Se": 2.35, "Cu–Se": 2.47}, "neighbours": {"Cu1": "6 Se (4 at 2.47 and 2 at 2.81 Å) [CuSe₆ octahedron, uneven bonds, angles 84 to 96°]", "Cu2": "6 Se (4 at 2.47, 1 at 2.58 and 1 at 3.23 Å) [CuSe₆ octahedron, uneven bonds, angles 78 to 98°; 3 more Se at 3.83 to 3.93 Å]", "Se1": "1 Se at 2.35 Å and 3 Cu (2 at 2.47 and 1 at 2.81 Å)", "Se2": "1 Se at 2.35 Å and 3 Cu (2 at 2.47 and 1 at 3.23 Å)", "Se3": "1 Se at 2.35 Å and 3 Cu (2 at 2.47 and 1 at 2.58 Å)"}, "shortest_distances_of_other_pairs_Å": {"Cu–Cu": 3.68}, "lowest_mixture_of_other_formulas": [{"formula": "CuSe", "space_group": "P-3m1", "share_of_atoms": 0.667, "formation_energy_eV_per_atom": -0.203, "structure_is_from": "our own calculations"}, {"formula": "Se", "share_of_atoms": 0.333}], "energy_above_that_mixture_meV_per_atom": 19}, "measured": ["Measured on CuSe2 (Pa-3): band gap 0 eV (a metal, no gap).", "Measured on CuSe2 (phase not stated): band gap 0 eV (a metal, no gap).", "Measured on CuSe2 (Pnnm): formation enthalpy -43.1 kJ/mol (at 298 K, by calorimetry).", "Measured on CuSe2 (Pnnm): formation enthalpy -43.1 kJ/mol, or -0.1489 eV/atom (powder, 298.15 K, calorimetry).", "Measured on CuSe2 (phase not stated): formation enthalpy -10.3 kcal/mol (298 K).", "Measured on CuSe2 (Pnnm): volume 19.43 Å³/atom (diffraction).", "Measured on CuSe2 (Pnnm): volume 20.40 Å³/atom (diffraction)."], "notes_on_the_results": {"notes": ["Through its 6 Se, Cu1 shares edges with 2 Cu, and corners with 8 Cu (Cu–Se–Cu 113 to 118°). Through its 6 Se, Cu2 shares edges with 4 Cu, and corners with 4 Cu (Cu–Se–Cu 113 to 118°).", "The strongest bonds, judged by their lengths, form layers, and the shortest contact between those is Cu–Se at 3.23 Å.", "Another structure of this formula, a measured one (COD 4105298) in space group Pnnm, lies 16 meV per atom below the crystal. That structure has a formation energy of −0.133 eV per atom and 19.5 Å³ per atom, and is listed with 6 atoms in its primitive cell. On its own mesh of k-points, that structure's gap is zero in r²SCAN.", "No lower state came from starting with parallel or opposed spins."]}, "run_times": {"relaxation_and_ground_state": ["The learned potential PET-MAD, first guess at the structure, which DFT may not use (9 atoms): 11 s on 4 vCPUs (AMD EPYC).", "r²SCAN single point, 3 runs (9 atoms): from 16 s (200 k-points, light settings) to 20 s (48 k-points, spin-polarised) on 4 vCPUs (Intel Xeon), summing to 53 s.", "r²SCAN single point, 8 runs (spin-polarised, light settings): from 10 s (9 atoms, 200 k-points) to 32 s (18 atoms, 100 k-points) on 16 vCPUs (Intel Xeon), summing to 2.4 min.", "r²SCAN relaxation, 2 runs (9 atoms): 28 s (240 k-points, 9 steps) and 28 s (512 k-points, 4 steps) on 16 vCPUs (Intel Xeon).", "r²SCAN single point with band energies (9 atoms, 288 k-points, bands at 355 k-points): 23 s on 16 vCPUs (Intel Xeon).", "Together these used 63 vCPU-minutes."]}}